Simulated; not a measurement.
{"property": "adsorption energy", "adsorbate": "SiH3(NSi2H6)", "adsorbate_name": "trisilylamine", "adsorbate_formula": "H9NSi3", "surface": "bare MgO(100)", "series": ["Adsorption of the monoaminosilanes on bare MgO(100), changing the amino group", "Adsorption of SiH3(NSi2H6) on bare oxides, changing the oxide"], "definition": "The energy of the slab with one adsorbate, less those of the relaxed clean slab and the free adsorbate, so that a negative one means binding. It has no zero-point, thermal or spin–orbit term.", "method": "Plane-wave PAW DFT, with a dipole correction and Gaussian smearing of 0.01 eV, extrapolated to none. r²SCAN+rVV10 relaxed the slabs at a cutoff of 570 eV with the Γ point. rev-vdW-DF2, RPBE-D3, HSE06-D3 and ωB97M-V are self-consistent single points on those structures, at 510 eV (570 for ωB97M-V). D3 is the dftd3 library's, with zero damping for RPBE and Becke–Johnson damping for HSE06. The free adsorbate is in a box, at Γ, relaxed from a conformer that the learned potential OrbMol chose. The DFT code's cutoffs are the middle of a smooth edge, and its single points have its search for lower electronic states. The slab's runs have no spin, and that with the adsorbate was tested for a magnetic state.", "slab": "The slab was cut from the bulk crystal, with 3 planes, of which the lowest is held. Its back is bare and relaxed. Its cell has 48 Mg and 48 O, and one adsorbate on one side, which is 0.71 per nm².", "search": "The learned potential PET-MAD with D3 and another learned potential proposed poses from 240 starts and 48 further moves. DFT took a few steps in 10 trials, and went on to relax 5. The search was for the whole molecule, and didn't look for its reactions, whose products may lie much lower. Starts were put in contact, so a barrier may lie between the gas and a structure here.", "known_errors": "Against 25 measured energies of small molecules on bare MgO, TiO₂ and ZnO, r²SCAN+rVV10 passed our check. It missed them by 0.12 eV on average (20% of their mean), always binding too strongly, and changes between like cases by 0.08 eV (23%). The other methods' errors in the energies were 9% in rev-vdW-DF2, 17% in RPBE-D3, 24% in HSE06-D3 and 19% in ωB97M-V. None of those adsorbates had Si, so this case counts as unchecked. In 76 adsorptions of molecules on silicon and, less often, its oxide and nitride, mostly weak ones, the mean differences from our values corrected to CCSD(T) were 8% (0.05 eV) for r²SCAN+rVV10, 10% for rev-vdW-DF2, 12% for ωB97M-V, 15% for RPBE-D3 and 17% for HSE06-D3. In 70 random cases, two searches that were at least as thorough as this one differed by over 0.05 eV in five (by up to 1.2 eV, or about 50%), and in a sixth only one of them found a minimum with the molecule whole. So a lower structure is missed in a few per cent or more. In 25 cases, 1.3 to 2 times the area moved the energy by 0.02 eV on average (1%), and 0.19 at most. In 27 cases on nine crystalline faces, a slab half as thick again moved it by 0.01 eV on average (1%) and 0.08 at most, but on rutile TiO₂(110) the thickness moved it by up to 0.3 eV (12%).", "adsorption_energy_eV": {"r²SCAN+rVV10": -1.26, "rev-vdW-DF2": -0.86, "RPBE-D3": -1.36, "HSE06-D3": -1.79, "ωB97M-V": -1.23}, "agreement": "The 5 functionals agree on the sign. They span 0.93 eV, or 74% of r²SCAN+rVV10's value.", "lower_product_from_another_start": {"about": "So in r²SCAN+rVV10 the whole adsorbate is at best metastable. The barrier to this wasn't calculated and may be high, and other products may lie lower.", "binding": "2 of its Si are each bonded to 1 O of the surface; its N is bonded to 1 Mg of the surface; 3 of its H are each bonded to 1 Mg of the surface. It has rearranged. Within the adsorbate 1 Si–H bond opened and 1 Si–H bond formed.", "energy_from_the_same_zero_eV": {"r²SCAN+rVV10": -1.52, "rev-vdW-DF2": -1.01, "RPBE-D3": -1.44, "HSE06-D3": -2.14, "ωB97M-V": -1.43}}, "log10_of_the_desorption_rate_per_s": {"about": "Only an estimate, which takes the binding energy for the barrier. Its prefactor of 1e16 per second is assumed, and could be off by two or three powers of ten. Each 0.1 eV of error in the energy is about another, and r²SCAN+rVV10 mostly binds too strongly, so the true rate is probably higher, and may lie outside the range. A reaction may come first.", "150 °C": {"r²SCAN+rVV10": 1, "range_over_the_functionals": [-5, 6]}, "300 °C": {"r²SCAN+rVV10": 5, "range_over_the_functionals": [0, 8]}}, "in_r²SCAN+rVV10": {"geometry": {"about": "A bond here is a distance within 0.4 Å of the sum of two covalent radii, or 0.3 Å with H.", "binding": "1 of its Si is bonded to 1 O of the surface; its N is bonded to 1 Mg of the surface.", "bonds_to_the_surface": {"adsorbate Si (which had bonds to 3 H and 1 N) to surface O (which had bonds to 5 Mg)": {"ang": [1.7], "bond_index_ICOBI": [0.69]}, "adsorbate N (which had bonds to 3 Si) to surface Mg (which had bonds to 5 O)": {"ang": [2.43], "bond_index_ICOBI": [0.07]}}, "height_of_its_lowest_Si_over_the_outermost_Mg_and_O_ang": 1.83, "its_most_changed_bonds_free_and_adsorbed_ang": {"Si–N": [[1.733, 1.825], [1.733, 1.759], [1.733, 1.758]], "Si–H": [[1.484, 1.561], [1.484, 1.561], [1.485, 1.536], [1.484, 1.495]]}, "angles_free_and_adsorbed_deg": {"at its bonded N": [[120.0, 120.0, 120.0], [113.5, 121.3, 121.3]]}, "largest_move_in_the_slab_but_for_H_ang": {"Mg": 0.13}, "shortest_distance_to_its_periodic_images_ang": 6.89}, "parts_of_the_energy_eV": {"straining_the_slab": 0.53, "straining_the_adsorbate": 2.95, "joining_the_two_in_those_shapes": -4.74}, "rVV10's_term_within_the_whole_eV": -0.47, "bader_charges_e": {"net_on_the_adsorbate's_atoms": -0.12, "at_its_closest_bonds_before_and_after": {"adsorbate Si (which had bonds to 3 H and 1 N)": [2.91, 3.02], "surface O (which had bonds to 5 Mg)": [-1.74, -1.75], "adsorbate N (which had bonds to 3 Si)": [-2.41, -2.39], "surface Mg (which had bonds to 5 O)": [1.74, 1.74]}}, "dipole_of_the_free_adsorbate_debye": 0.01, "shift_of_the_vacuum_level_on_adsorption_eV": 0.49, "other_relaxed_structures": [{"binding": "1 of its Si is bonded to 1 O of the surface; 1 of its H is bonded to 1 Mg of the surface; its N is bonded to 1 Mg of the surface.", "closest_bonds": ["adsorbate Si (which had bonds to 3 H and 1 N) to surface O (which had bonds to 5 Mg), 1.71 Å", "adsorbate H (which had bonds to 1 Si) to surface Mg (which had bonds to 5 O), 1.97 Å"], "energy_from_the_same_zero_eV": -1.21}, {"binding": "1 of its Si is bonded to 1 O of the surface; 2 of its H are each bonded to 1 Mg of the surface.", "closest_bonds": ["adsorbate Si (which had bonds to 3 H and 1 N) to surface O (which had bonds to 5 Mg), 1.71 Å", "adsorbate H (which had bonds to 1 Si) to surface Mg (which had bonds to 5 O), 2.00 Å"], "energy_from_the_same_zero_eV": -1.04}, {"binding": "Its N is bonded to 1 Mg of the surface.", "closest_bonds": ["adsorbate N (which had bonds to 3 Si) to surface Mg (which had bonds to 5 O), 2.44 Å"], "energy_from_the_same_zero_eV": -0.84}], "structure": {"about": "In Å, from the slab's nearest atom, with z along the outward normal.", "cell_ang": [[11.866, 0.0, 0.0], [0.0, 11.866, 0.0], [0.0, 0.0, 25.0]], "adsorbate": ["Si -0.76 -2.84 2.83", "H 0.68 -3.14 2.66", "H -1.56 -3.92 2.17", "H -1.09 -2.95 4.28", "Si -2.84 -0.77 2.84", "N -1.25 -1.26 2.26", "Si -0.02 -0.03 1.70", "H -3.91 -1.57 2.18", "H -2.95 -1.10 4.28", "H -3.14 0.67 2.67", "H 1.08 -1.12 1.83", "H 1.01 1.00 2.19", "H -1.12 1.08 1.83"], "nearest_atoms_of_the_slab": ["O 0.00 0.00 0.00", "Mg 1.55 -1.56 -0.10", "Mg -1.57 1.55 -0.10", "Mg -1.50 -4.48 -0.14", "Mg -4.48 -1.50 -0.14", "Mg -1.58 -1.58 -0.12", "Mg 1.56 1.56 -0.12", "O -3.00 -3.00 -0.15", "O -0.01 -2.98 -0.14", "O -2.98 -0.01 -0.14", "O 2.96 0.00 -0.13", "O 0.00 2.96 -0.13", "Mg 1.47 -4.47 -0.15", "Mg -4.47 1.47 -0.15", "O 2.98 -2.99 -0.12", "O -3.00 2.98 -0.12", "O -2.98 -5.95 -0.12", "O -5.95 -2.98 -0.12", "O -0.01 -5.94 -0.12", "O -5.94 -0.01 -0.12", "O 2.98 2.98 -0.12", "Mg -4.46 -4.46 -0.16"]}}, "orbital_levels_from_the_vacuum_eV": {"about": "A thin slab's edges differ from a thick crystal's, and may be those of either face. An empty level within 1.2 eV of the vacuum is left out.", "r²SCAN+rVV10": {"clean_slab_over_the_whole_zone": {"highest_filled": -5.45, "lowest_empty": -1.36}, "free_adsorbate": {"highest_filled": -6.68}, "with_the_adsorbate_on_the_mesh": {"highest_filled": -5.94, "lowest_empty": -1.75, "shares_of_those_on_the_adsorbate": [0.0, 0.07]}}, "HSE06": {"clean_slab_over_the_whole_zone": {"highest_filled": -6.1, "lowest_empty": -1.22}, "free_adsorbate": {"highest_filled": -7.3}, "with_the_adsorbate_on_the_mesh": {"highest_filled": -6.54, "lowest_empty": -1.63, "shares_of_those_on_the_adsorbate": [0.74, 0.05]}}}, "runs_below": "They are those on the slab with its adsorbate, and any that ran out of memory. The references' had like inputs, and are left out with their warnings. The first steps were stopped after six on purpose, which the DFT code can call a failure.", "run_times": ["relaxations with a learned potential, and not DFT (109 atoms): 46 s on one shared H100.", "search for poses with the learned potential PET-MAD-S 1.6.0 and D3 (109 atoms): 1,044 s on 16 vCPUs (AMD EPYC).", "r²SCAN+rVV10 first steps from several poses in the DFT code, 3 runs (109 atoms): 128 to 273 s each on 8 vCPUs (AMD EPYC).", "r²SCAN+rVV10 relaxation, 4 runs (109 atoms): 32 to 147 s each on 8 vCPUs (AMD EPYC, Intel Xeon).", "r²SCAN+rVV10 single point, 5 runs (109 atoms): 84 to 178 s each on 8 vCPUs (AMD EPYC).", "rev-vdW-DF2 and RPBE single points, 2 runs (109 atoms): 51 to 63 s each on 8 vCPUs (AMD EPYC, Intel Xeon).", "HSE06 single point, 2 runs (109 atoms): 360 to 640 s each on 8 vCPUs (AMD EPYC, Intel Xeon).", "ωB97M-V single point, 2 runs (109 atoms): 647 to 2,246 s each on 8 vCPUs (AMD EPYC, Intel Xeon)."]}